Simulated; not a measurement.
{"formula": "Ba3Ag4Au4", "space_group": "Immm", "property": "Bader charges", "method": {"name": "r²SCAN, with Bader's analysis of the density", "program": "our DFT code", "known_error": "In our tests on over 100 crystals, our DFT code's and VASP's mean charges of an element differed by 0.01 e in the median, and by about 0.3 e at most, in perchlorates, where our DFT code's match a calculation with all the electrons."}, "notes": ["Sites are numbered by element in the order of the structure's list, and are given only where an element's atoms differ by 0.05 e or more.", "A Bader charge is not an oxidation state: in a salt it's usually smaller, and in an alloy it also counts how the atoms share the space.", "Our own script averages the atoms' charges, and gives any maximum of the density on a bond between two like atoms of a non-metal or metalloid to those atoms.", "Electrons between the atoms, as in an electride, count as an atom's unless the density has a maximum there.", "The values leave out spin–orbit coupling."], "values": {"mean_charges_e": {"Ba": 1.35, "Ag": -0.21, "Au": -0.8}, "charges_of_unlike_sites_e": {"Ag1": -0.06, "Ag2": -0.36}, "mean_basin_volumes_Å3": {"Ba": 27.2, "Ag": 24.3, "Au": 29.4}}, "structure": {"cell": {"a": 4.365, "b": 4.648, "c": 29.227}, "sites": [["Ba", "2a", 0, 0, 0], ["Ba", "4j", 0.5, 0, 0.3512], ["Ag", "4i", 0, 0, 0.2523], ["Ag", "4j", 0.5, 0, 0.0984], ["Au", "4i", 0, 0, 0.452], ["Au", "4j", 0.5, 0, 0.192]], "relaxed_in": "r²SCAN", "starting_structure": "a calculated one from the Alexandria database"}, "ground_state": {"method": "r²SCAN", "program": "our DFT code", "energy_above_hull_meV_per_atom": 35, "magnetic_order": "none"}, "run_times": {"this_property": ["Our DFT code, r²SCAN single point with Bader charges (11 atoms, 288 k-points): 49 s on 4 vCPUs (AMD EPYC)."]}}